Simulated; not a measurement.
{"step": "Al(CH3)2* + RuF5* → Al(CH3)2F* + RuF4*", "face": "RuAl(100)", "about": "Part of a network of reactions for the thermal atomic layer deposition of RuAl on itself. The slab was cut from the crystal at rev-vdW-DF2's lattice (a = 2.993 Å), and is 8.8 Å thick, with its lowest 57% of atoms held and Al outermost. In rev-vdW-DF2 it had the lowest surface energy of 8 endings of 5 low-index faces that aren't polar, each in its smallest cell, at chemical potentials midway between those of the film's equilibria with its two neighbouring solids. In rev-vdW-DF2's tests of this slab with Cl, CO and an adatom, a finer k-mesh than the energies' moved an energy of adsorption by up to 0.02 eV (0.9%), a wider cell (where the site was the same) by 0.02 eV (0.9%), and more held layers by 0.02 eV (1.2%), where the percentages are of those energies' mean size.", "method": "Plane-wave PAW DFT in our DFT code. rev-vdW-DF2 made the structures and vibrations, from starts that learned potentials proposed, and r²SCAN+rVV10, optB88-vdW and RPBE are single points on those structures. optB88-vdW is close kin to rev-vdW-DF2, so their agreement shows little, and RPBE has no dispersion, so it binds large fragments too weakly. A star marks what is adsorbed. Each fragment is alone in its cell on a clean face, where a film that grows is crowded and rough. Energies are electronic, with no zero-point energy unless they say so. The slab is Al48Ru36, with its lowest 48 atoms held, in a cell of 1.07 nm² by 25 Å, with a dipole correction. Its k-mesh is 2×2 shifted for structures and 3×3 for energies, which are extrapolated from a Gaussian smearing of 0.2 eV. Each energy had a search for lower electronic states. rev-vdW-DF2's also tested for a magnet, and the other methods have spin only where it found one. Wavenumbers are with the slab held still, so by the reduced mass the stretch of a bond to one of its atoms is too low, by up to about half where that atom is much the lighter. Reactants and products are each at their lowest found, and apart, from runs that aren't among those timed here. For a metal complex that any cycle doses, a whole silane, H2, O2, O3 and N2O, that is only among the forms in which it lands from the gas. Atoms count as bonded within 1.22 times the sum of their covalent radii plus 0.1 Å, and hollows of different stacking aren't told apart.", "search": "The learned potential PET-MAD began 36 scans and 80 guesses with the bonds half made, and refined the lowest, which it also tried at 24 other places. Another learned potential climbed from 32 copies of the lowest tops. DFT tried 3 of the lowest paths, and a lower one may exist. Moves between sites and conformers are taken to be faster than the step. One calculator jumped between all these structures, which is the likely cause of any warning on its trajectory's energy.", "known_errors": ["Against 15 barriers of small molecules on Ru, Rh, Ir and NiAl, derived from measurements (three are those of functionals that match molecular beams, one of them RPBE), the mean absolute error was 0.41 eV (46% of the mean size) in rev-vdW-DF2, 0.50 (55%) in r²SCAN+rVV10, 0.35 (39%) in optB88-vdW and 0.16 (18%) in RPBE. On average rev-vdW-DF2 put the 7 from the gas 0.56 eV (77%) too low, the 5 splittings on the surface 0.29 eV (31%) too low and the 3 recombinations 0.28 eV (22%) too high. In rev-vdW-DF2, 29 differences between them of over 0.2 eV (0.87 on average) were 58% off, and 86% had the right sign. So rev-vdW-DF2 missed our pass mark (0.2 eV and 25%, with differences under 50% off and 85% right in sign). RPBE met it. Trends between faces are barely tested. No measured case had a halogen, a precursor or a large ligand, or was on Mo or a silicide.", "In all 26 whole reactions that were checked against tabulated enthalpies (of metal halides, carbonyls and RuO₄), all four methods put the way from the gaseous precursor to the film too far uphill, by a mean 1.6 to 1.9 eV a molecule (47% to 57% of the mean size). Their spread doesn't show this error, and how it's shared among the steps is unknown.", "A random 162 steps were searched again on PET-MAD alone, about three times as hard and from another seed. In rev-vdW-DF2 its top was over 0.1 eV lower (about 14% of a typical barrier) in 24, and that much higher in 11. Only 10 of the lower ones were converged saddles that lead to the products, and those were at most 0.5 eV lower.", "As a test of the program alone, VASP made r²SCAN+rVV10 single points on the same structures for 1099 steps of smaller fragments without spin. Its barriers differed from our DFT code's by a mean 0.004 eV (0.6% of their mean size), and by at most 0.03."], "outcome": "The top is a saddle that was converged on DFT's forces, with a negative curvature along its mode. DFT relaxations from its two sides gave the structures before and after it. Those could stop at 0.05 eV/Å, so either may be a shelf and no true minimum.", "top_above_the_reactants_eV": {"rev-vdW-DF2": 0.36, "r²SCAN+rVV10": 0.38, "optB88-vdW": 0.32, "RPBE": 0.4, "range": "0.08 eV, 22% of their mean size (0.06 eV without RPBE)"}, "reaction_energy_eV": {"rev-vdW-DF2": -2.63, "r²SCAN+rVV10": -2.81, "optB88-vdW": -2.67, "RPBE": -2.47, "range": "0.34 eV, 13% of their mean size (0.18 eV without RPBE)", "signs": "agree"}, "rates": {"about": "By transition-state theory, at kT/h over the highest in free energy of the top and the two sides, with no tunnelling, diffusion or count of equivalent paths. Where two fragments meet, a constant is per site, and is to be multiplied by both coverages. The adsorbate's atoms vibrate harmonically on a rigid slab, with imaginary modes and those under 50 cm⁻¹ raised to that, which understates the entropy of what is loosely bound.", "°C": [200, 300, 400], "forward": {"rev-vdW-DF2_zero_point_change_to_the_top_eV": -0.04, "rev-vdW-DF2_prefactor_over_the_top_at_300_°C_per_s": "1.4e+13", "log10_rate_constant_per_s": {"rev-vdW-DF2": [9.6, 10.3, 10.8], "r²SCAN+rVV10": [9.4, 10.1, 10.6], "optB88-vdW": [10.1, 10.6, 11.1], "RPBE": [9.2, 9.9, 10.4], "range": [0.9, 0.7, 0.7], "range_without_RPBE": [0.7, 0.5, 0.5]}}, "backward": {"rev-vdW-DF2_zero_point_change_to_the_top_eV": -0.05, "rev-vdW-DF2_prefactor_over_the_top_at_300_°C_per_s": "6.6e+13", "log10_rate_constant_per_s": {"rev-vdW-DF2": [-17.6, -12.0, -8.1], "r²SCAN+rVV10": [-19.7, -13.8, -9.6], "optB88-vdW": [-17.6, -12.1, -8.2], "RPBE": [-16.3, -11.0, -7.3], "range": [3.4, 2.8, 2.3], "range_without_RPBE": [2.1, 1.8, 1.5]}}}, "in_rev-vdW-DF2": {"apart": {"Al(CH3)2*": "Al to 4 Al and 1 Ru; C to 1 Al", "RuF5*": "Ru to 4 Al and 1 Ru; F to 1 Al (×4)", "Al(CH3)2F*": "Al to 4 Al and 1 Ru; C to 1 Al; F to 1 Al", "RuF4*": "Ru to 4 Al and 1 Ru; F to 1 Al (×4)"}, "along_the_path": {"before": {"eV_against_the_top_on_the_structures_mesh": -0.55, "parting_Ru10–F15_Å": 2.11, "forming_Al1–F15_Å": 4.84, "bonded": "Al to 4 Al and 1 Ru; C to 1 Al; Ru to 4 Al and 1 Ru; F to 1 Al (×4)"}, "top": {"eV_against_the_top_on_the_structures_mesh": 0.0, "parting_Ru10–F15_Å": 2.71, "forming_Al1–F15_Å": 3.89, "bonded": "Al to 4 Al and 1 Ru; C to 1 Al; Ru to 4 Al and 1 Ru; F to 1 Al (×3); F to 2 Al"}, "after": {"eV_against_the_top_on_the_structures_mesh": -2.96, "parting_Ru10–F15_Å": 4.84, "forming_Al1–F15_Å": 1.84, "bonded": "Al to 4 Al and 1 Ru; C to 1 Al; Ru to 4 Al and 1 Ru; F to 1 Al (×5)"}}, "at_the_top": {"bonds_to_the_slab_Å": {"Al1–Ru(s)": [2.5], "Al1–Al(s)": [2.59, 2.84, 2.85, 2.96], "C2–Al(s)": [2.27], "Ru10–Al(s)": [2.55, 2.68, 2.79, 2.92], "Ru10–Ru(s)": [3.13], "F11–Al(s)": [1.78], "F12–Al(s)": [1.78], "F13–Al(s)": [1.79], "F15–Al(s)": [1.81, 2.4]}, "own_bonds_Å": {"Al1–C2": 2.08, "Al1–C6": 1.96, "Ru10–F11": 2.14, "Ru10–F12": 2.13, "Ru10–F13": 2.12, "Ru10–F14": 1.92}, "bader_charge_e": -2.9, "bader_charges_e": {"Al1": 1.98, "C2": -0.93, "C6": -0.74, "Ru10": 0.58, "F11": -0.82, "F12": -0.82, "F13": -0.82, "F14": -0.6, "F15": -0.9}, "work_function_eV": {"clean": 3.36, "with_it": 5.06}, "d_band_centre_of_the_bonded_atoms_when_clean_eV": -1.24, "moment_of_the_cell_μB": 0.28, "largest_move_of_a_slab_atom_Å": 0.46, "wavenumbers_cm-1": "201i 52 62 66 81 84 109 113 126 131 149 158 167 179 191 195 217 220 282 289 338 346 415 448 452 456 472 515 563 603 623 636 666 1192 1225 1364 1379 1385 1387 2901 2915 2949 2977 2981 2999", "structure_Å": "Al1 0.00 0.00 1.68; C2 0.38 -1.89 2.48; H3 -0.52 -1.91 3.12; H4 0.54 -2.96 2.26; H5 1.24 -1.60 3.11; C6 -0.18 1.21 3.22; H7 0.78 1.31 3.75; H8 -0.93 0.83 3.93; H9 -0.51 2.23 2.94; Ru10 -4.88 3.29 1.88; F11 -5.46 5.35 1.88; F12 -6.99 2.93 1.94; F13 -2.84 3.86 1.93; F14 -4.80 3.02 3.78; F15 -3.81 0.81 1.68; Ru(s) -0.06 0.16 -0.81; Al(s) -0.48 2.39 0.00; Al(s) 2.20 0.64 0.01; Al(s) -2.34 -0.20 0.07; Al(s) 0.41 -2.09 0.22; Ru(s) -5.01 3.50 -1.24; Al(s) -2.95 3.92 0.15; Al(s) -7.07 3.07 0.17; Al(s) -4.56 1.44 0.16; Al(s) -5.46 5.55 0.11"}}, "notes_on_the_results": {"doubts": ["The minimum just before the top, with the reactants side by side, lies 0.20 eV below them apart, so the barrier from there is that much higher."]}, "run_times": ["a search for a fragment's poses with the learned potential PET-MAD (93 atoms): 496 s on 16 vCPUs (AMD EPYC).", "a search for a step's saddles with the learned potential PET-MAD (99 atoms): 3,060 s on 16 vCPUs (Intel Xeon).", "rev-vdW-DF2 search for a saddle and its ends in our DFT code, with the learned potential PET-MAD choosing the steps, 3 runs (99 atoms): 1,623 to 3,480 s each on 16 vCPUs (AMD EPYC, Intel Xeon).", "rev-vdW-DF2 relaxation of a slab in our DFT code (84 atoms): 28 s on 16 vCPUs (AMD EPYC).", "rev-vdW-DF2 single point on a slab in our DFT code, with a search for lower electronic states, 3 runs (84 to 99 atoms): 19 to 528 s each on 16 vCPUs (AMD EPYC).", "r²SCAN+rVV10 single point on a slab in our DFT code, with a search for lower electronic states, 2 runs (84 to 99 atoms): 89 to 953 s each on 16 vCPUs (AMD EPYC).", "optB88-vdW single point on a slab in our DFT code, with a search for lower electronic states, 2 runs (84 to 99 atoms): 42 to 551 s each on 16 vCPUs (AMD EPYC, Intel Xeon).", "RPBE single point on a slab in our DFT code, with a search for lower electronic states, 2 runs (84 to 99 atoms): 21 to 440 s each on 16 vCPUs (AMD EPYC).", "searches for saddles and their ends with a learned potential, and not DFT (99 atoms): 14 s on one shared H100.", "rev-vdW-DF2 force constants of an adsorbate by finite differences in our DFT code, 3 runs (99 atoms): 348 to 433 s each on 16 vCPUs (AMD EPYC)."]}